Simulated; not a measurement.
{"formula": "AgCuS4", "space_group": "P2/c", "property": "optical response and colour of a metal", "method": {"name": "r²SCAN", "program": "dft", "known_error": "In our tests on 21 metals, its reflectance near 633 nm missed the measured one by 4 percentage points in the median, but by 19 to 28 in copper, TiN and AuAl₂, and in an earlier test by 38 in VN."}, "notes": ["The spectrum is that of independent particles, without local fields or spin–orbit coupling. The free electrons' damping isn't calculated, but taken as 0.1 eV. The transitions between bands are smeared by 0.1 eV, and their lifetimes, which would smooth peaks and dips, are left out.", "A reflectance is a flat surface's at normal incidence, and the colour is that of its mirror reflection in daylight. They and ε are means over polarisations. The film is free-standing and has that mean ε, and the sunlight is AM1.5G. The sphere is far smaller than the wavelength, and a value for a range is a mean over photon energy. The dip is the lowest clear local minimum from 390 to 750 nm, and its place is only rough.", "The remaining notes are on the crystal's structure and ground state.", "r²SCAN puts Cu's and Ag's filled d levels too high, so such a compound's gap is typically 0.6 to 1.1 eV too narrow, and can close."], "structure": {"cell": {"a": 7.837, "b": 4.089, "c": 8.502, "beta": 121.31}, "sites": [["Ag", "2e", 0, 0.0081, 0.25], ["Cu", "2b", 0.5, 0.5, 0], ["S", "4g", 0.2321, 0.4364, 0.2125], ["S", "4g", 0.3039, 0.1709, 0.0495]], "relaxed_in": "r²SCAN", "starting_structure": "a calculated one from the Alexandria database"}, "values": {"unscreened_plasma_energy_of_free_electrons_eV": null, "polarisation_of_plasmon_and_onset": "none, as they are those of the mean ε", "lowest_plasmon_eV": null, "interband_onset_eV": 0.38, "reflectance_percent": {"450 nm": 21, "550 nm": 18, "633 nm": 36, "650 nm": 38}, "permittivity_at_633_nm": {"ε1": -0.7, "ε2": 4.9}, "dip_in_reflectance": {"wavelength_nm": 520, "reflectance_percent": 14}, "interband_ε2": {"0.5 eV": 9.0, "0.75 eV": 32, "1 eV": 22, "1.25 eV": 17, "1.5 eV": 15, "2 eV": 4.4, "3 eV": 3.6, "5 eV": 4.8}, "plasmonic_quality_−ε1/ε2_at_633_nm": 0.14, "colour_CIELAB": {"L*": 54, "a*": 22, "b*": 2, "C*": 22}, "sunlight_absorbed_by_an_opaque_piece_percent": 62, "daylight_through_a_10_nm_film_percent": 73, "width_of_hyperbolic_range_eV": 0.0, "absorption_of_a_small_sphere_in_water_um2_per_um3": {"400 to 700 nm": 15, "700 to 1350 nm": 8.6}, "mean_interband_ε2_from_800_to_2500_nm": 21}, "ground_state": {"method": "r²SCAN", "program": "dft", "energy_above_hull_meV_per_atom": 57, "magnetic_order": "none"}, "notes_on_the_results": {"notes": ["In this method it is a semimetal, whose few free carriers depend on how the Fermi level is smeared. Their plasma energy comes out about 0.3 eV (0.4 along a, 0.4 perpendicular to the ab plane and 0.2 along b), which is too rough to count as a value, and the plasmon gets none either.", "Up to 8 eV, the mean ε₂ of the transitions between bands has local peaks of 31 at 0.8 eV, 8.5 at 3.4 eV and 6.8 at 6.1 eV. It first reaches 1 at 0.38 eV.", "At 633 nm, by axis, ε is −5.2 + 8.3i at 3° from c, −0.99 + 3.5i nearly perpendicular to the bc plane and 4.0 + 2.8i along b. Depending on the polarisation, the reflectance runs from 17 to 56%, a contrast of 39 points.", "Between 0.5 and 5 eV, a small sphere of it in water absorbs with its most prominent peak at 2.15 eV, where its cross-section for each volume is 26 μm² per μm³ and ε is −2.0 + 4.3i for the polarisation that absorbs most. The sphere's plasmon needs ε₁ near −3.5 and a small ε₂.", "From 0.88 eV to 2.24 eV, ε₁ is negative for one polarisation and positive for another, and that is the widest of several such stretches. But to count as hyperbolic it has to be larger in size than ε₂ in both, and no such range is 0.05 eV wide. Within that stretch it comes nearest at 1.96 eV, where ε is −5.1 + 8.2i at 3° from c and 4.1 + 2.8i along b."]}, "run_times": {"this_property": ["r²SCAN single point with independent-particle optics (12 atoms, 270 k-points, 130 bands, k·p interpolation between the k-points): 48 s on 16 vCPUs (AMD EPYC)."]}}